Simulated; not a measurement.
{"material": "β-Al₁.₂₅Ga₀.₇₅O₃/β-AlGaO₃ on β-Al₁.₂₅Ga₀.₇₅O₃(010)", "family": "junctions of β-Ga₂O₃'s alloys", "design": {"substrate": "beta-Al1.25Ga0.75O3", "face": "010", "first": "beta-Al1.25Ga0.75O3", "second": "beta-AlGaO3"}, "junction": "β-Al₁.₂₅Ga₀.₇₅O₃/β-AlGaO₃ on β-Al₁.₂₅Ga₀.₇₅O₃(010)", "structure": "β-gallia", "substrate": "β-Al₁.₂₅Ga₀.₇₅O₃", "face": "(010)", "method": {"program": "dft", "version": "0.2.0 for most permittivities and relaxations of superlattices", "settings": "PAW at 520 eV. Each layer is relaxed in r²SCAN as a strained bulk crystal. Its band edges are those of a dielectric-dependent hybrid, which is PBE0 with its share of exact exchange set once to the inverse of the layer's electronic permittivity in r²SCAN. r²SCAN adds the shifts from a finer k-mesh and from spin–orbit coupling. The potentials at the atoms of an r²SCAN superlattice line up the two layers, whose middles are held while the interfaces relax, and the barriers are the mean of its two interfaces'."}, "check_against_measurements": {"summary": "The barrier for electrons was compared with 10 measured junctions of β-(Al,Ga)₂O₃ on β-Ga₂O₃ (Bhuiyan et al., 2020, 2021 and 2023; Wakabayashi et al., 2018), each a valence offset from photoemission plus measured gaps, with up to 52% Al, which was rounded to eighths. Its mean error was 0.07 eV in a value and 0.12 eV in a change between two junctions, but nine of the ten come from one laboratory and are uncertain by 0.15 to 0.2 eV, and four are on (100), which isn't offered here since its calculated value depends by up to 0.2 eV on where the alloy's cell is cut. The barrier for holes, on which the type of alignment rests, failed its check, and the face's effect, alloys with In or more Al, other substrates and the gaps are unchecked.", "properties": {"barrier for electrons": {"bar": "met", "least_change_taken_as_resolved": "0.2 eV"}}, "failed": {"barrier for holes": "an error in a change of 0.133 eV, against a bar of 0.06 and 0.125 for predicting no change"}}, "warnings": "An alloy is one small ordered cell, the interfaces are undoped, and the atoms don't vibrate. Whether a layer could be grown, or would relax its strain, separate or take another structure, is untested.", "definitions": "The barrier for electrons is the second layer's conduction edge less the first's, and that for holes is the first's valence edge less the second's. Of the four methods, the last is the result, and the only one that the check against measurements speaks of. The substrate only sets the lattice in the plane. Strain is positive under tension, against a lattice that in an alloy is interpolated linearly between calculated ones.", "barriers_from_the_first_layer_into_the_second_eV": {"r²SCAN": {"electrons": -0.197, "holes": 0.007}, "HSE06": {"electrons": -0.182, "holes": -0.004}, "dielectric-dependent hybrid": {"electrons": -0.213, "holes": -0.071}, "that hybrid with spin–orbit coupling": {"electrons": -0.213, "holes": -0.071}}, "calculated_alignment": "between straddling and staggered, as one barrier is under 0.1 eV", "layers": [{"material": "β-Al₁.₂₅Ga₀.₇₅O₃", "is_an_ordered_model_of_an_alloy": true, "strains_along_the_cell_vectors_in_the_plane_percent": [0.0, 0.0], "principal_strains_in_the_plane_percent": [0.0, 0.0], "strain_along_the_growth_percent": -0.57, "mean_bonds_A": {"Al–O": 1.927, "Al–O in tetrahedra": 1.781, "Ga–O in tetrahedra": 1.835}, "electronic_permittivity_r2scan": 3.24, "share_of_exact_exchange": 0.308, "orbitals_of_the_edges_r2scan": {"valence": {"O 2p": 0.981, "Al 3p": 0.006, "Ga 4p": 0.006}, "conduction": {"O 2s": 0.307, "O 2p": 0.067, "Al 3s": 0.23, "Al 3p": 0.005, "Ga 4s": 0.38, "Ga 4p": 0.01}}, "gap_eV": {"r²SCAN": 4.235, "HSE06": 5.377, "dielectric-dependent hybrid": 6.737, "that hybrid with spin–orbit coupling": 6.737}, "structure_before_relaxing_A": {"symbols": ["O", "O", "O", "O", "O", "O", "O", "O", "O", "O", "O", "O", "Al", "Al", "Al", "Al", "Al", "Ga", "Ga", "Ga"], "cell": [[5.69, 0.0, 0.0], [-2.888699, 11.621361, 0.0], [0.0, 0.0, 2.958]], "positions": [[0.149265, 1.917525, 0.0], [2.703725, 2.010496, 0.0], [0.029535, 5.764195, 0.0], [2.771766, 5.857166, 0.0], [0.097576, 9.610866, 0.0], [2.652036, 9.703837, 0.0], [4.216115, 0.046485, 1.479], [1.541925, 3.800185, 1.479], [4.096386, 3.893156, 1.479], [-1.295085, 7.728205, 1.479], [1.259375, 7.821176, 1.479], [-1.414815, 11.574876, 1.479], [2.921182, 3.951263, 0.0], [-0.119882, 7.670099, 0.0], [1.324468, 1.859418, 1.479], [1.476833, 9.761944, 1.479], [4.263567, 1.045923, 0.0], [-1.462266, 10.575439, 0.0], [-0.017917, 4.764758, 1.479], [2.819217, 6.856603, 1.479]]}, "structure_after_relaxing_A": {"symbols": ["O", "O", "O", "O", "O", "O", "O", "O", "O", "O", "O", "O", "Al", "Al", "Al", "Al", "Al", "Ga", "Ga", "Ga"], "cell": [[5.69, 0.0, 0.0], [-2.888699, 11.621361, 0.0], [0.0, 0.0, 2.941221]], "positions": [[0.150549, 1.861105, 0.0], [2.727478, 1.99908, 0.0], [0.030215, 5.834666, 0.0], [2.775337, 5.778003, 0.0], [0.118045, 9.607314, 0.0], [2.59778, 9.730571, 0.0], [4.224219, 0.06163, 1.47061], [1.553228, 3.747979, 1.47061], [4.06484, 3.881593, 1.47061], [-1.25871, 7.746146, 1.47061], [1.246968, 7.859788, 1.47061], [-1.407403, 11.629872, 1.47061], [2.903118, 3.918399, 0.0], [-0.085425, 7.684966, 0.0], [1.33373, 1.841917, 1.47061], [1.442617, 9.802208, 1.47061], [4.267083, 1.048556, 0.0], [-1.47638, 10.563052, 0.0], [-0.021766, 4.75101, 1.47061], [2.827485, 6.865759, 1.47061]]}}, {"material": "β-AlGaO₃", "is_an_ordered_model_of_an_alloy": true, "strains_along_the_cell_vectors_in_the_plane_percent": [-0.42, -0.47], "principal_strains_in_the_plane_percent": [-0.48, -0.41], "strain_along_the_growth_percent": -0.53, "mean_bonds_A": {"Al–O": 1.923, "Ga–O in tetrahedra": 1.836}, "electronic_permittivity_r2scan": 3.33, "share_of_exact_exchange": 0.3, "orbitals_of_the_edges_r2scan": {"valence": {"O 2p": 0.981, "Ga 4p": 0.007}, "conduction": {"O 2s": 0.312, "O 2p": 0.059, "Al 3s": 0.194, "Ga 4s": 0.427, "Ga 4p": 0.007}}, "gap_eV": {"r²SCAN": 4.044, "HSE06": 5.192, "dielectric-dependent hybrid": 6.453, "that hybrid with spin–orbit coupling": 6.453}, "structure_before_relaxing_A": {"symbols": ["O", "O", "O", "O", "O", "O", "O", "O", "O", "O", "O", "O", "Al", "Al", "Al", "Al", "Ga", "Ga", "Ga", "Ga"], "cell": [[5.69, 0.0, 0.0], [-2.888699, 11.621361, 0.0], [0.0, 0.0, 2.982045]], "positions": [[0.149265, 1.917525, 0.0], [2.703725, 2.010496, 0.0], [0.029535, 5.764195, 0.0], [2.771766, 5.857166, 0.0], [0.097576, 9.610866, 0.0], [2.652036, 9.703837, 0.0], [4.216115, 0.046485, 1.491022], [1.541925, 3.800185, 1.491022], [4.096386, 3.893156, 1.491022], [-1.295085, 7.728205, 1.491022], [1.259375, 7.821176, 1.491022], [-1.414815, 11.574876, 1.491022], [2.921182, 3.951263, 0.0], [-0.119882, 7.670099, 0.0], [1.324468, 1.859418, 1.491022], [1.476833, 9.761944, 1.491022], [4.263567, 1.045923, 0.0], [-1.462266, 10.575439, 0.0], [-0.017917, 4.764758, 1.491022], [2.819217, 6.856603, 1.491022]]}, "structure_after_relaxing_A": {"symbols": ["O", "O", "O", "O", "O", "O", "O", "O", "O", "O", "O", "O", "Al", "Al", "Al", "Al", "Ga", "Ga", "Ga", "Ga"], "cell": [[5.69, 0.0, 0.0], [-2.888699, 11.621361, 0.0], [0.0, 0.0, 2.958317]], "positions": [[0.187214, 1.922965, -0.0], [2.686785, 2.033755, -0.0], [0.024201, 5.830264, -0.0], [2.777099, 5.791097, 0.0], [0.114515, 9.587606, -0.0], [2.614087, 9.698396, -0.0], [4.221449, -0.019583, 1.479158], [1.558865, 3.776925, 1.479158], [4.058436, 3.887715, 1.479158], [-1.257136, 7.733646, 1.479158], [1.242436, 7.844436, 1.479158], [-1.420148, 11.640945, 1.479158], [2.898901, 3.944881, -0.0], [-0.097601, 7.67648, -0.0], [1.346749, 1.8658, 1.479158], [1.454552, 9.755562, 1.479158], [4.27202, 1.055076, -0.0], [-1.47072, 10.566286, -0.0], [-0.02637, 4.755605, 1.479158], [2.827671, 6.865757, 1.479158]]}}], "superlattice": {"thicknesses_A": {"β-Al₁.₂₅Ga₀.₇₅O₃": 10.3, "β-AlGaO₃": 10.4}, "atoms_held": [2, 5, 9, 12, 16, 19, 22, 25, 29, 32, 36, 39, 44, 47, 50, 53, 58, 61, 64, 67, 71, 74, 78, 81, 85, 88, 93, 96, 100, 103, 107, 110, 113, 116, 121, 124, 127, 130, 135, 138], "structure_before_relaxing_A": {"symbols": ["O", "O", "O", "O", "O", "O", "O", "O", "O", "O", "O", "O", "O", "O", "O", "O", "O", "O", "O", "O", "O", "O", "O", "O", "O", "O", "O", "O", "O", "O", "O", "O", "O", "O", "O", "O", "O", "O", "O", "O", "O", "O", "Al", "Al", "Al", "Al", "Al", "Al", "Al", "Al", "Al", "Al", "Al", "Al", "Al", "Al", "Al", "Al", "Al", "Al", "Ga", "Ga", "Ga", "Ga", "Ga", "Ga", "Ga", "Ga", "Ga", "Ga", "O", "O", "O", "O", "O", "O", "O", "O", "O", "O", "O", "O", "O", "O", "O", "O", "O", "O", "O", "O", "O", "O", "O", "O", "O", "O", "O", "O", "O", "O", "O", "O", "O", "O", "O", "O", "O", "O", "O", "O", "O", "O", "Al", "Al", "Al", "Al", "Al", "Al", "Al", "Al", "Al", "Al", "Al", "Al", "Al", "Al", "Ga", "Ga", "Ga", "Ga", "Ga", "Ga", "Ga", "Ga", "Ga", "Ga", "Ga", "Ga", "Ga", "Ga"], "cell": [[5.69, 0.0, 0.0], [-2.888699, 11.621361, 0.0], [0.0, 0.0, 20.648383]], "positions": [[0.150549, 1.861105, 0.0], [0.150549, 1.861105, 2.941221], [0.150549, 1.861105, 5.882442], [0.150549, 1.861105, 8.823663], [2.727478, 1.99908, 2.941221], [2.727478, 1.99908, 5.882442], [2.727478, 1.99908, 8.823663], [0.030215, 5.834666, 0.0], [0.030215, 5.834666, 2.941221], [0.030215, 5.834666, 5.882442], [0.030215, 5.834666, 8.823663], [2.775337, 5.778003, 2.941221], [2.775337, 5.778003, 5.882442], [2.775337, 5.778003, 8.823663], [0.118045, 9.607314, 0.0], [0.118045, 9.607314, 2.941221], [0.118045, 9.607314, 5.882442], [0.118045, 9.607314, 8.823663], [2.59778, 9.730571, 2.941221], [2.59778, 9.730571, 5.882442], [2.59778, 9.730571, 8.823663], [4.224219, 0.06163, 1.47061], [4.224219, 0.06163, 4.411831], [4.224219, 0.06163, 7.353052], [1.553228, 3.747979, 1.47061], [1.553228, 3.747979, 4.411831], [1.553228, 3.747979, 7.353052], [1.553228, 3.747979, 10.294273], [4.06484, 3.881593, 1.47061], [4.06484, 3.881593, 4.411831], [4.06484, 3.881593, 7.353052], [-1.25871, 7.746146, 1.47061], [-1.25871, 7.746146, 4.411831], [-1.25871, 7.746146, 7.353052], [-1.25871, 7.746146, 10.294273], [1.246968, 7.859788, 1.47061], [1.246968, 7.859788, 4.411831], [1.246968, 7.859788, 7.353052], [1.481296, 0.008511, 1.47061], [1.481296, 0.008511, 4.411831], [1.481296, 0.008511, 7.353052], [1.481296, 0.008511, 10.294273], [2.903118, 3.918399, 0.0], [2.903118, 3.918399, 2.941221], [2.903118, 3.918399, 5.882442], [2.903118, 3.918399, 8.823663], [-0.085425, 7.684966, 2.941221], [-0.085425, 7.684966, 5.882442], [-0.085425, 7.684966, 8.823663], [1.33373, 1.841917, 1.47061], [1.33373, 1.841917, 4.411831], [1.33373, 1.841917, 7.353052], [1.442617, 9.802208, 1.47061], [1.442617, 9.802208, 4.411831], [1.442617, 9.802208, 7.353052], [1.442617, 9.802208, 10.294273], [4.267083, 1.048556, 0.0], [4.267083, 1.048556, 2.941221], [4.267083, 1.048556, 5.882442], [4.267083, 1.048556, 8.823663], [-1.47638, 10.563052, 2.941221], [-1.47638, 10.563052, 5.882442], [-1.47638, 10.563052, 8.823663], [-0.021766, 4.75101, 1.47061], [-0.021766, 4.75101, 4.411831], [-0.021766, 4.75101, 7.353052], [2.827485, 6.865759, 1.47061], [2.827485, 6.865759, 4.411831], [2.827485, 6.865759, 7.353052], [2.827485, 6.865759, 10.294273], [0.187214, 1.922965, 11.773432], [0.187214, 1.922965, 14.731749], [0.187214, 1.922965, 17.690066], [2.686785, 2.033755, 11.773432], [2.686785, 2.033755, 14.731749], [2.686785, 2.033755, 17.690066], [2.686785, 2.033755, 0.0], [0.024201, 5.830264, 11.773432], [0.024201, 5.830264, 14.731749], [0.024201, 5.830264, 17.690066], [2.777099, 5.791097, 11.773432], [2.777099, 5.791097, 14.731749], [2.777099, 5.791097, 17.690066], [2.777099, 5.791097, 0.0], [0.114515, 9.587606, 11.773432], [0.114515, 9.587606, 14.731749], [0.114515, 9.587606, 17.690066], [2.614087, 9.698396, 11.773432], [2.614087, 9.698396, 14.731749], [2.614087, 9.698396, 17.690066], [2.614087, 9.698396, 0.0], [1.33275, 11.601778, 10.294273], [1.33275, 11.601778, 13.25259], [1.33275, 11.601778, 16.210907], [1.33275, 11.601778, 19.169224], [1.558865, 3.776925, 13.25259], [1.558865, 3.776925, 16.210907], [1.558865, 3.776925, 19.169224], [4.058436, 3.887715, 10.294273], [4.058436, 3.887715, 13.25259], [4.058436, 3.887715, 16.210907], [4.058436, 3.887715, 19.169224], [-1.257136, 7.733646, 13.25259], [-1.257136, 7.733646, 16.210907], [-1.257136, 7.733646, 19.169224], [1.242436, 7.844436, 10.294273], [1.242436, 7.844436, 13.25259], [1.242436, 7.844436, 16.210907], [1.242436, 7.844436, 19.169224], [1.468551, 0.019584, 13.25259], [1.468551, 0.019584, 16.210907], [1.468551, 0.019584, 19.169224], [2.898901, 3.944881, 11.773432], [2.898901, 3.944881, 14.731749], [2.898901, 3.944881, 17.690066], [-0.097601, 7.67648, 11.773432], [-0.097601, 7.67648, 14.731749], [-0.097601, 7.67648, 17.690066], [-0.097601, 7.67648, 0.0], [1.346749, 1.8658, 10.294273], [1.346749, 1.8658, 13.25259], [1.346749, 1.8658, 16.210907], [1.346749, 1.8658, 19.169224], [1.454552, 9.755562, 13.25259], [1.454552, 9.755562, 16.210907], [1.454552, 9.755562, 19.169224], [4.27202, 1.055076, 11.773432], [4.27202, 1.055076, 14.731749], [4.27202, 1.055076, 17.690066], [-1.47072, 10.566286, 11.773432], [-1.47072, 10.566286, 14.731749], [-1.47072, 10.566286, 17.690066], [-1.47072, 10.566286, 0.0], [-0.02637, 4.755605, 10.294273], [-0.02637, 4.755605, 13.25259], [-0.02637, 4.755605, 16.210907], [-0.02637, 4.755605, 19.169224], [2.827671, 6.865757, 13.25259], [2.827671, 6.865757, 16.210907], [2.827671, 6.865757, 19.169224]]}, "structure_after_relaxing_A": {"symbols": ["O", "O", "O", "O", "O", "O", "O", "O", "O", "O", "O", "O", "O", "O", "O", "O", "O", "O", "O", "O", "O", "O", "O", "O", "O", "O", "O", "O", "O", "O", "O", "O", "O", "O", "O", "O", "O", "O", "O", "O", "O", "O", "Al", "Al", "Al", "Al", "Al", "Al", "Al", "Al", "Al", "Al", "Al", "Al", "Al", "Al", "Al", "Al", "Al", "Al", "Ga", "Ga", "Ga", "Ga", "Ga", "Ga", "Ga", "Ga", "Ga", "Ga", "O", "O", "O", "O", "O", "O", "O", "O", "O", "O", "O", "O", "O", "O", "O", "O", "O", "O", "O", "O", "O", "O", "O", "O", "O", "O", "O", "O", "O", "O", "O", "O", "O", "O", "O", "O", "O", "O", "O", "O", "O", "O", "Al", "Al", "Al", "Al", "Al", "Al", "Al", "Al", "Al", "Al", "Al", "Al", "Al", "Al", "Ga", "Ga", "Ga", "Ga", "Ga", "Ga", "Ga", "Ga", "Ga", "Ga", "Ga", "Ga", "Ga", "Ga"], "cell": [[5.69, 0.0, 0.0], [-2.888699, 11.621361, 0.0], [0.0, 0.0, 20.648383]], "positions": [[0.151425, 1.863806, -0.006354], [0.151683, 1.860139, 2.939185], [0.150549, 1.861105, 5.882442], [0.151175, 1.865097, 8.824874], [2.728306, 1.998702, 2.938035], [2.727478, 1.99908, 5.882442], [2.729821, 2.001001, 8.830125], [0.028407, 5.831372, -0.007306], [0.030284, 5.831654, 2.939077], [0.030215, 5.834666, 5.882442], [0.028423, 5.832547, 8.826652], [2.775582, 5.777579, 2.939986], [2.775337, 5.778003, 5.882442], [2.777106, 5.781682, 8.824676], [0.116039, 9.597031, -0.002585], [0.117666, 9.606737, 2.939299], [0.118045, 9.607314, 5.882442], [0.116255, 9.597828, 8.822199], [2.599288, 9.730462, 2.940584], [2.59778, 9.730571, 5.882442], [2.607057, 9.711586, 8.820376], [4.226652, 0.059304, 1.477427], [4.224219, 0.06163, 4.411831], [4.226063, 0.058704, 7.34524], [1.554174, 3.746726, 1.467156], [1.553228, 3.747979, 4.411831], [1.553856, 3.74735, 7.352611], [1.555915, 3.76218, 10.286441], [4.064511, 3.880625, 1.46379], [4.06484, 3.881593, 4.411831], [4.064846, 3.880116, 7.35624], [-1.258193, 7.739834, 1.469623], [-1.25871, 7.746146, 4.411831], [-1.258494, 7.741981, 7.351187], [-1.257606, 7.739193, 10.298436], [1.245526, 7.855959, 1.469909], [1.246968, 7.859788, 4.411831], [1.245327, 7.856491, 7.351425], [1.481847, 0.007952, 1.45872], [1.481296, 0.008511, 4.411831], [1.481224, 0.007527, 7.359113], [1.475453, 0.013447, 10.310693], [2.902844, 3.924521, -0.009865], [2.903765, 3.919272, 2.937983], [2.903118, 3.918399, 5.882442], [2.902329, 3.925195, 8.828773], [-0.086172, 7.683259, 2.939946], [-0.085425, 7.684966, 5.882442], [-0.090426, 7.681046, 8.823155], [1.334241, 1.84261, 1.468694], [1.33373, 1.841917, 4.411831], [1.334163, 1.842318, 7.351119], [1.444945, 9.797346, 1.467825], [1.442617, 9.802208, 4.411831], [1.444221, 9.797511, 7.354482], [1.448762, 9.777236, 10.294481], [4.268569, 1.049628, 0.013715], [4.267891, 1.047951, 2.944444], [4.267083, 1.048556, 5.882442], [4.26904, 1.051226, 8.805911], [-1.475492, 10.565696, 2.935156], [-1.47638, 10.563052, 5.882442], [-1.4744, 10.563665, 8.83551], [-0.021215, 4.75072, 1.465642], [-0.021766, 4.75101, 4.411831], [-0.021405, 4.751413, 7.354376], [2.826414, 6.8654, 1.468301], [2.827485, 6.865759, 4.411831], [2.826675, 6.867049, 7.352538], [2.827511, 6.865981, 10.297487], [0.186757, 1.917404, 11.773945], [0.187214, 1.922965, 14.731749], [0.186062, 1.915405, 17.689983], [2.685594, 2.031456, 11.77873], [2.686785, 2.033755, 14.731749], [2.686787, 2.029918, 17.68562], [2.729958, 2.000431, -0.011538], [0.026803, 5.831727, 11.776673], [0.024201, 5.830264, 14.731749], [0.026752, 5.830915, 17.68986], [2.7756, 5.78832, 11.774663], [2.777099, 5.791097, 14.731749], [2.77511, 5.788443, 17.689613], [2.776452, 5.781067, -0.005214], [0.116251, 9.595663, 11.771908], [0.114515, 9.587606, 14.731749], [0.116291, 9.593491, 17.692986], [2.605612, 9.714809, 11.770108], [2.614087, 9.698396, 14.731749], [2.605028, 9.712866, 17.6954], [2.606149, 9.711724, -0.000247], [1.334955, 11.639884, 10.232516], [1.331308, 11.606084, 13.243836], [1.33275, 11.601778, 16.210907], [1.334505, 11.63906, 19.232487], [1.558099, 3.776955, 13.251984], [1.558865, 3.776925, 16.210907], [1.555773, 3.760653, 19.179154], [4.061481, 3.884996, 10.305785], [4.058317, 3.88905, 13.255701], [4.058436, 3.887715, 16.210907], [4.060736, 3.886279, 19.160981], [-1.257395, 7.73774, 13.25103], [-1.257136, 7.733646, 16.210907], [-1.258202, 7.738259, 19.168322], [1.244839, 7.852279, 10.298949], [1.243926, 7.847772, 13.251472], [1.242436, 7.844436, 16.210907], [1.24432, 7.850837, 19.16814], [1.468566, 0.01951, 13.258491], [1.468551, 0.019584, 16.210907], [1.474697, 0.011858, 19.155853], [2.899529, 3.938693, 11.778428], [2.898901, 3.944881, 14.731749], [2.900629, 3.93769, 17.686912], [-0.09305, 7.67902, 11.773382], [-0.097601, 7.67648, 14.731749], [-0.094199, 7.67755, 17.692594], [-0.089987, 7.680331, -0.003551], [1.34087, 1.853197, 10.288379], [1.346242, 1.864666, 13.251512], [1.346749, 1.8658, 16.210907], [1.340172, 1.852284, 19.176775], [1.452704, 9.760794, 13.253539], [1.454552, 9.755562, 16.210907], [1.448418, 9.776879, 19.172889], [4.269957, 1.050255, 11.75236], [4.27202, 1.055076, 14.731749], [4.270208, 1.044784, 17.707938], [-1.47247, 10.564654, 11.785284], [-1.47072, 10.566286, 14.731749], [-1.472615, 10.56302, 17.681139], [-1.474807, 10.5628, -0.016994], [-0.023913, 4.752911, 10.301817], [-0.026564, 4.754272, 13.254262], [-0.02637, 4.755605, 16.210907], [-0.023742, 4.752178, 19.165188], [2.828249, 6.865114, 13.252208], [2.827671, 6.865757, 16.210907], [2.827049, 6.863886, 19.168878]]}}, "run_times": ["r²SCAN relaxation of a strained layer in the DFT code, 2 runs (20 atoms): 16 to 28 s each on 16 vCPUs (AMD EPYC).", "r²SCAN bands and permittivity of a strained layer in the DFT code, 2 runs (20 atoms): 49 to 115 s each on 16 vCPUs (AMD EPYC, Intel Xeon).", "r²SCAN, HSE06, dielectric-dependent hybrid and spin–orbit levels of a strained layer in the DFT code, 2 runs (20 atoms): 78 to 102 s each on 16 vCPUs (AMD EPYC).", "r²SCAN relaxation of the superlattice (140 atoms): 84 s on 16 vCPUs (AMD EPYC)."]}